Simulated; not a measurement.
{"formula": "Rb(H2Se)(SeH)", "space_group": "Cmc2_1", "property": "refractive index and optical absorption", "method": {"name": "r²SCAN+rVV10 by independent particles, moved to HSE06's gap, without excitons, local fields, phonons or spin–orbit coupling", "program": "dft", "known_error": "In our tests on 54 crystals with direct gaps over 1.2 eV, it missed the refractive index measured below the gap by 3% on average, while Abbe numbers were about a quarter too high, and absorption near the edge was often only half the measured."}, "notes": ["The remaining notes are on the crystal's structure and ground state.", "The gap in r²SCAN+rVV10 is typically 20 to 30% too narrow, by our tests."], "caution": "Some of these results are doubtful; see the notes after them.", "structure": {"cell": {"a": 5.007, "b": 14.324, "c": 7.412}, "sites": [["Rb", "4a", 0, 0.1092, 0], ["H", "4a", 0, 0.473, 0.3736], ["H", "8b", 0.2102, 0.1494, 0.5533], ["Se", "4a", 0, 0.2052, 0.4544], ["Se", "4a", 0, 0.4625, 0.1755]], "relaxed_in": "r²SCAN+rVV10", "starting_structure": "a calculated one, made by putting other elements into a structure from the Materials Project or the Crystallography Open Database and relaxing it with the learned potential PET-OMat"}, "values": {"refractive_index_at_long_wavelengths": 1.88, "electronic_permittivity": 3.54, "refractive_index_at_589_nm": 1.95, "refractive_index_at_589_nm_by_polarisation": {"along a": 1.95, "along b": 1.93, "along c": 1.96}, "birefringence_at_long_wavelengths": 0.037, "birefringence_at_589_nm": 0.035, "abbe_number": 18, "onset_of_direct_absorption_at_1_per_μm_eV": 4.2, "onset_above_band_gap_eV": 0.16, "onset_of_direct_absorption_at_10_per_μm_eV": 4.72, "direct_absorption_at_589_nm_per_μm": 0, "efficiency_of_an_ideal_solar_cell_0.5_μm_thick_by_direct_absorption_percent": 0.0}, "ground_state": {"method": "r²SCAN+rVV10", "program": "dft", "energy_above_hull_meV_per_atom": 29, "magnetic_order": "none"}, "notes_on_the_results": {"notes": ["Every transition is moved up by 0.55 eV, which makes the least direct gap 4.09 eV, as in HSE06. The band gap in HSE06 is 4.04 eV, and without phonons nothing is absorbed between the two.", "The transition across r²SCAN+rVV10's least direct gap, at Γ, is forbidden or nearly so: its Kane energy 2|p|²/m is under 0.01 eV. The first transition at that point whose mean Kane energy is 1 eV or more lies 0.05 eV higher.", "Some polarisation reaches 1 per μm at 4.14 eV, and at 4.44 eV all of them do, a spread of 0.30 eV. By axis, it is first reached at 4.33 eV along a, 4.14 eV along b and 4.44 eV along c.", "Up to 11 eV, the mean ε₂, smoothed by 0.1 eV, has peaks of 7.1 at 5.2 eV, 4.6 at 6.9 eV, 3.5 at 8.6 eV and 3.1 at 10.3 eV.", "Spin–orbit coupling, which is left out, narrows the band gap by 0.06 eV, and may move the onsets by as much.", "The onsets share the error of HSE06's gap. In our tests on crystals other than halides to which it gave 4 to 6 eV, HSE06 missed 14 measured band gaps by 0.4 eV on average, nearly always too narrow, and 28 edges of absorption by as much, either way.", "The remaining notes are on the crystal's structure and ground state.", "The crystal's relaxation moved far from the starting structure."]}, "run_times": {"this_property": ["HSE06 single point with band energies (12 atoms, 36 k-points, bands at 6 k-points): 28 s on 16 vCPUs (Intel Xeon).", "r²SCAN+rVV10 single point with independent-particle optics (12 atoms, 72 k-points, 95 bands, k·p interpolation between the k-points): 66 s on 4 vCPUs (Intel Xeon).", "r²SCAN+rVV10 single point with independent-particle optics (12 atoms, 72 k-points, 1 k-point for the optics, 27 empty bands): 41 s on 4 vCPUs (Intel Xeon).", "Together these used 15 vCPU-minutes."]}}